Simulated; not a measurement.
{"formula": "Ce2PdGa10", "space_group": "I4/mmm", "property": "a calculation that gave no result", "of": {"calculation": "small strains"}, "method": {"name": "small strains, for the crystal as relaxed in r²SCAN", "program": "The DFT code for the ground state"}, "notes": ["The remaining notes are on the crystal's structure and ground state.", "r²SCAN leaves the 4f electron of trivalent Ce at the Fermi level, which can make an insulator a metal. A partly filled 4f shell has several states in r²SCAN, and a calculation can end in one that is up to 0.1 eV per atom above the lowest.", "r²SCAN can give a metal moments that are too large, or that the real one lacks, and can choose the wrong order."], "caution": "The crystal's structure or ground state is in some doubt; see the notes after the results.", "structure": {"cell": {"a": 4.388, "c": 26.006}, "sites": [["Ce", "4e", 0, 0, 0.1443], ["Pd", "2a", 0, 0, 0], ["Ga", "4d", 0, 0.5, 0.25], ["Ga", "4e", 0, 0, 0.3024], ["Ga", "4e", 0, 0, 0.3953], ["Ga", "8g", 0, 0.5, 0.0513]], "relaxed_in": "r²SCAN", "starting_structure": "a calculated one from the Materials Project"}, "ground_state": {"method": "r²SCAN", "program": "dft", "energy_above_hull_meV_per_atom": 0, "magnetic_order": "antiferromagnetic", "kind_of_order_is_decided_in_this_method": false}, "notes_on_the_results": {"notes": ["It was stopped before it finished.", "The remaining notes are on the crystal's structure and ground state.", "The magnetic order is undecided, since the lowest states are too close to rank with confidence.", "A distortion to a lower symmetry strains the crystal by up to 0.7% and shifts atoms by up to 0.02 Å, which is averaged out in the structure that is given."]}, "run_times": {"this_calculation": ["r²SCAN relaxation in a fixed cell, with its SCF unconverged, 4 runs (26 atoms, 605 k-points, spin-polarised): from 2.9 h to 4.1 h on 16 vCPUs (AMD EPYC), summing to 13 h.", "r²SCAN relaxation in a fixed cell, with its SCF unconverged, 3 runs (26 atoms, 605 k-points, spin-polarised): 2.2 to 3.3 h each on 32 vCPUs (AMD EPYC), summing to 7.8 h.", "r²SCAN relaxation in a fixed cell, 4 runs (26 atoms, 605 k-points, spin-polarised): from 2.9 h to 5.1 h (both of those: 5 steps) on 16 vCPUs (AMD EPYC), summing to 16 h.", "r²SCAN relaxation in a fixed cell, 3 runs (26 atoms, 605 k-points, spin-polarised, 7 steps): 5.7 to 7.1 h each on 32 vCPUs (AMD EPYC), summing to 20 h.", "Together these used 1348 vCPU-hours."]}}